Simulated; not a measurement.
{"what": "Modifying a surface, as before an etch: S replaced by O, on a monolayer of MoS₂", "coverage": "8 exchanges in the cell, which is 5.7 per nm², or 1/2 for each (1×1) cell of the unreconstructed face", "series": "The coverage changes, through 1, 4, 8, 12 and 16 in the cell.", "method": "Plane-wave PAW DFT in our DFT code, with a smooth cutoff centred on 570 eV, a Γ-centred 3×3 mesh, a dipole correction, and Gaussian smearing of 0.02 eV, extrapolated to zero. Slabs and gases were relaxed in r²SCAN+rVV10. RPBE, rev-vdW-DF2 and HSE06 are single points on the r²SCAN+rVV10 structures and lattice, and of those only rev-vdW-DF2 has dispersion. The cell keeps the untreated lattice, so a modified layer can be strained. Energies have no zero-point, thermal or spin–orbit terms, and none is a barrier. Each slab's energy had a search for lower electronic states, spin-polarised ones included (a lighter one in HSE06). Each gas is the lowest of a few shapes, in each functional's own lowest spin, which needn't be the measured ground state.", "starting_surface": "Mo₁₆S₃₂, over 139.5 Å². The sheet has the bulk crystal's lattice, and its lowest plane of atoms is held.", "search": "Basin hopping with short anneals, on the learned potentials PET-MAD-XS and PET-MAD-S (1.6), which have no spin, tried 25,484 structures, with the added atoms on the surface, in its bonds and beneath it. The lowest structures on like materials and at a lower coverage (repeated at other sites) were also tried here, first on a learned potential. The surface's own atoms could move, but none was added or lost beyond the exchange, which fixes only the net composition. A structure didn't count if a molecule had come off, if two like added atoms had bonded, if one lay among the held atoms, or if it stood over 6 Å above the starting top. DFT calculated 16 of them and relaxed 16, with PET-MAD-S choosing the optimiser's steps. The lowest in this cell needn't be the real surface's form, nor one that it can reach.", "known_errors": "This surface's values haven't been checked against measurements. On elemental metals, r²SCAN+rVV10 overbound 14 measured adatoms by a mean 12% of their bonds (0.41 eV), and RPBE erred by 5%. Against nine measured enthalpies of reactions among main-group gases, the bare electronic energies were off by a mean 2% (0.16 eV) in r²SCAN+rVV10, 8% in RPBE, 5% in rev-vdW-DF2 and 2% in HSE06. Against four of tungsten's fluorides, which also lack spin–orbit coupling, r²SCAN+rVV10 overbound by a mean 7% (0.9 eV). Removal energies haven't been checked against measurements, and aren't etch rates. They can jump by several eV between coverages, with how well the hole heals. Of about 1,600 whose remaining atoms another calculation also reached, a fifth were over 10% lower with the rest in its lowest known form. RPBE's removal energies can be far below the others'. In one test each on Si, TiN and HfO₂, relaxing the slabs in RPBE at its own volume raised them by 1, 5 and 19% (up to 0.65 eV), which closed under a fifth of that difference. A second search, twice as hard and from another seed, ended over 0.05 eV a cell above or below the first in 3 of 78 plain overlayers, and in 33 of 76 rebuilt layers. Those 33 differed by a median 3% of the mean reaction energy (0.04 eV), and four by over 10%. On the same structures and one k-point, VASP differed from our DFT code by a mean 0.7% in both 173 reaction energies (0.01 eV) and 100 removal energies (0.03 eV).", "lowest_structure_in_r²SCAN+rVV10": "The added atoms lie on the surface, and break none of its back bonds.", "reaction_energies_eV (negative is downhill)": [{"reaction": "S(surface) + H₂O(g) → O(surface) + H₂S(g)", "mean_from_the_starting_surface": {"r²SCAN+rVV10": 1.24, "RPBE": 1.02, "rev-vdW-DF2": 1.22, "HSE06": 1.52}, "methods_on_its_sign": "they agree", "mean_from_4_to_8_in_the_cell": {"r²SCAN+rVV10": 1.33, "RPBE": 1.09, "rev-vdW-DF2": 1.29, "HSE06": 1.6}}, {"reaction": "S(surface) + 1/2 O₂(g) → O(surface) + 1/2 S₂(g)", "mean_from_the_starting_surface": {"r²SCAN+rVV10": -0.42, "RPBE": -0.57, "rev-vdW-DF2": -0.43, "HSE06": -0.15}, "methods_on_its_sign": "they agree"}], "taking_off_an_atom": {"about": "The energy to take one atom of the surface into the gas, alone or with ligands from within 5 Å. PET-MAD-S ranked up to 12 unlike atoms that have enough within that reach, mostly with only their own and the nearest others, and DFT relaxed what the easiest of those left behind. That had no further search, so each value is an upper bound on its reaction's energy in this cell. A lone atom was taken from a modified site. Bonds and moves are net changes, since a like atom can drop into the hole. Only these products were tried.", "from_this_surface": [{"leaves_as": "MoO₃(g)", "its_unpaired_electrons_in_r²SCAN+rVV10": 0, "energy_eV": {"r²SCAN+rVV10": 12.44, "RPBE": 9.7, "rev-vdW-DF2": 11.84, "HSE06": 11.54}, "methods_on_the_sign": "they agree", "bonds_cut": {"Mo–S": 4, "Mo–O": 7}, "its_ligands": "It had 2 of its 3 ligands, and took 1 from other atoms.", "atoms_tried": 2, "largest_move_of_the_rest_Å": 0.17, "doubts": ["Some of these results are doubtful; see the notes after them."], "notes_on_the_results": {"doubts": ["In RPBE the program warned of: uncompensated moments."]}}, {"leaves_as": "SO₂(g)", "its_unpaired_electrons_in_r²SCAN+rVV10": 0, "energy_eV": {"r²SCAN+rVV10": 9.01, "RPBE": 7.07, "rev-vdW-DF2": 8.6, "HSE06": 8.2}, "methods_on_the_sign": "they agree", "bonds_cut": {"Mo–S": 3, "Mo–O": 6}, "its_ligands": "It had none of its 2 ligands, and took 2 from other atoms.", "atoms_tried": 1, "largest_move_of_the_rest_Å": 0.14}], "from_the_starting_surface": [{"leaves_as": "S(g)", "its_unpaired_electrons_in_r²SCAN+rVV10": 2, "energy_eV": {"r²SCAN+rVV10": 6.11, "RPBE": 5.17, "rev-vdW-DF2": 6.06, "HSE06": 5.93}, "methods_on_the_sign": "they agree", "bonds_cut": {"Mo–S": 3}, "atoms_tried": 1, "largest_move_of_the_rest_Å": 0.07}]}, "the_modified_layer": {"about": "All in r²SCAN+rVV10, as means over each group. For the surface's own atoms, two numbers are the values before and after the modification. Bonds are judged by distance. A back bond joins two of the starting surface's atoms, other than H and terminal groups, and counts as broken once it's 25% longer or another atom has gone into it. ICOHP (more negative for a stronger covalent bond, and not a bond energy) and the bond order ICOBI come from our DFT code's own, still provisional projection, and compare only between bonds of the same elements. Bader's charges are left out where their basins are in doubt. Löwdin's depend on the projection, and show only trends.", "added_atoms": [{"atoms": "8 O, bonded to 3 Mo", "height_over_those_Å": 1.09, "Bader_charge_e": -1.05, "Löwdin_charge_e": -0.63, "O–Mo": {"length_Å": 2.1, "ICOHP_eV": -3.62, "ICOBI": 0.55}}], "lowest_and_highest_added_atom_over_the_starting_top_Å": [-0.46, -0.46], "mean_distance_to_the_nearest_like_added_atom_Å": {"O": 3.14}, "the_surface's_atoms": [{"atoms": "8 Mo, bonded to 1 O of the added atoms", "rise_Å": 0.02, "Bader_charge_e": [1.33, 1.44], "change_of_Löwdin_charge_e": 0.16, "back_bonds_an_atom": {"before": 6.0, "kept": 5.0, "lost_in_the_exchange": 1.0}, "kept_back_bonds": {"to": "S", "length_Å": [2.403, 2.426], "ICOHP_eV": [-3.46, -3.38], "ICOBI": [0.652, 0.657]}}, {"atoms": "8 Mo, bonded to 2 O of the added atoms", "rise_Å": 0.0, "Bader_charge_e": [1.33, 1.58], "change_of_Löwdin_charge_e": 0.31, "back_bonds_an_atom": {"before": 6.0, "kept": 4.0, "lost_in_the_exchange": 2.0}, "kept_back_bonds": {"to": "S", "length_Å": [2.403, 2.412], "ICOHP_eV": [-3.46, -3.48], "ICOBI": [0.652, 0.679]}}], "broken_back_bonds_in_the_cell": 0}, "levels_eV": {"about": "The edges are the highest filled and lowest empty levels on the mesh, from the vacuum over the top face.", "edges": {"r²SCAN+rVV10": {"before": {"whole_slab": [-6.16, -4.4]}, "after": {"whole_slab": [-6.11, -5.27]}}, "HSE06": {"before": {"whole_slab": [-6.38, -4.23]}, "after": {"whole_slab": [-6.44, -5.2]}}}, "rise_of_the_vacuum_level_over_the_held_atoms'_potential": {"r²SCAN+rVV10": 0.64, "RPBE": 0.61, "rev-vdW-DF2": 0.61, "HSE06": 0.72}}, "other_structures": {"others_that_r²SCAN+rVV10_relaxed_to_within_0.01_to_0.2_eV_a_cell": 10}, "structure": {"about": "Relaxed in r²SCAN+rVV10, in Cartesian Å, and without its 0 deepest atoms.", "cell": [[12.693, 0.0, 0.0], [-6.346, 10.992, 0.0], [0.0, 0.0, 23.0]], "added": ["O 7.96 6.42 4.66", "O 9.49 3.67 4.66", "O 7.96 0.92 4.66", "O 3.14 9.17 4.66", "O 1.62 6.42 4.66", "O -3.20 9.17 4.66", "O 3.14 3.67 4.66", "O 1.62 0.92 4.66"], "others": ["S 6.39 3.67 5.14", "S 4.71 6.41 5.14", "S -1.63 6.41 5.14", "S 0.05 9.16 5.14", "S 6.39 9.16 5.14", "S 4.71 0.92 5.14", "S 11.06 0.92 5.14", "S 0.05 3.66 5.14", "Mo 6.40 7.30 3.58", "Mo 6.40 1.81 3.58", "Mo 0.05 7.30 3.58", "Mo 4.71 4.55 3.58", "Mo -1.64 4.55 3.58", "Mo -1.64 10.05 3.58", "Mo 4.71 10.05 3.58", "Mo 0.05 1.80 3.58", "Mo 7.98 4.61 3.57", "Mo 1.64 10.11 3.57", "Mo -3.22 7.36 3.57", "Mo 3.12 7.36 3.57", "Mo 9.47 1.86 3.57", "Mo 1.64 4.61 3.57", "Mo -4.71 10.11 3.56", "Mo 3.12 1.86 3.56", "S 7.93 6.41 2.01", "S 7.93 0.92 2.01", "S 6.35 3.67 2.01", "S 4.76 6.41 2.01", "S 9.52 3.67 2.01", "S -1.59 6.41 2.01", "S 0.00 9.16 2.01", "S 3.17 9.16 2.01", "S 1.59 6.41 2.01", "S -3.17 9.16 2.01", "S 6.35 9.16 2.01", "S 3.17 3.67 2.01", "S 4.76 0.92 2.01", "S 11.10 0.92 2.01", "S 0.00 3.67 2.01", "S 1.59 0.92 2.00"]}, "run_times": ["r²SCAN+rVV10 relaxation of the starting surface in our DFT code, with other functionals' single points (48 atoms): 445 s on 16 vCPUs (AMD EPYC).", "r²SCAN+rVV10 relaxations of a gas in our DFT code, with other functionals' single points, 7 runs (1 to 4 atoms): 140 to 800 s each on 8 vCPUs (AMD EPYC).", "r²SCAN+rVV10 relaxations with the treatment undone, in our DFT code (48 atoms): 88 s on 16 vCPUs (AMD EPYC 9755).", "r²SCAN+rVV10 relaxations of the surfaces that products leave behind, in our DFT code, with other functionals' single points, 2 runs (44 to 47 atoms): 593 to 4,233 s each on 16 vCPUs (AMD EPYC).", "HSE06 single points in our DFT code, from r²SCAN+rVV10's states (47 atoms): 60 s on one H100.", "basin hopping on the learned potentials PET-MAD-XS and PET-MAD-S (1.6), 2 runs (48 atoms): 740 to 865 s each on 16 vCPUs (AMD EPYC).", "r²SCAN+rVV10 relaxations of a coverage's candidates in our DFT code, with other functionals' single points (48 atoms): 3,064 s on 16 vCPUs (AMD EPYC).", "relaxations with a learned potential, and not DFT, 2 runs (48 atoms): 1 s each on one shared H100.", "HSE06 single points in our DFT code, from r²SCAN+rVV10's states (45 atoms): 94 s on one H200."]}